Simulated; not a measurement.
{"formula": "MnPd", "space_group": "P4/mmm", "property": "vacancy", "of": {"defect": "Pd vacancy", "charge": 0}, "method": {"name": "r²SCAN supercell, relaxed in a fixed cell", "program": "dft", "known_error": "In 25 pure metals the vacancy's energy was 0.3 eV from the measured one on average and up to 1.1 eV off; no alloy or metallic compound was checked, and of magnetic compounds only two oxides, whose O vacancies were 0.3 and 0.9 eV too high."}, "notes": ["It is in an antiferromagnetic supercell of 64 atoms that repeats every 10.8 Å.", "In the compound the chemical potential of Pd is at most its element's, and wherever it is lower, the vacancy costs less by as much.", "The remaining notes are on the crystal's structure and ground state.", "r²SCAN can give a metal moments that are too large, or that the real one lacks, and can choose the wrong order.", "r²SCAN's large moments on Mn made several metals' volumes over 5% too large in our tests."], "values": {"formation_energy_with_its_atom_put_in_its_element_eV": 2.32, "the_same_with_no_atom_moved_eV": 2.38, "element_as": "fcc Pd (space group Fm-3m, ferromagnetic in r²SCAN, unlike the real metal; the moments lower it by about 10 meV per atom)", "change_of_net_moment_muB": 0.0}, "structure": {"cell": {"a": 2.847, "c": 3.626}, "sites": [["Mn", "1a", 0, 0, 0], ["Pd", "1d", 0.5, 0.5, 0.5]], "relaxed_in": "r²SCAN", "starting_structure": "a measured one from the Crystallography Open Database"}, "ground_state": {"method": "r²SCAN", "program": "dft", "energy_above_hull_meV_per_atom": 0, "magnetic_order": "antiferromagnetic"}, "notes_on_the_results": {"notes": ["Relaxing moves the nearest atoms: 8 Mn by 0.04 Å inwards on average; 4 Pd by under 0.01 Å on average.", "A learned potential (PET-OMat) gave DFT its first guess, and found no other low minimum by pushing the atoms around this vacancy."]}, "run_times": {"this_property": ["The learned potential PET-OMat, relaxations of a supercell with a vacancy (63 atoms, 1 defect position): 30 s on 16 vCPUs (Intel Xeon).", "r²SCAN relaxation in a fixed cell, 2 runs (16 k-points, spin-polarised, 4 steps): 67 s (64 atoms) and 89 s (63 atoms) on 16 vCPUs (AMD EPYC).", "r²SCAN single point, 2 runs (4 atoms, spin-polarised): 7 s (256 k-points) and 19 s (2,304 k-points) on 4 vCPUs (AMD EPYC).", "r²SCAN single point, 2 runs (63 atoms, spin-polarised): 66 s (16 k-points) and 4.2 min (144 k-points) on 16 vCPUs (AMD EPYC).", "Together these used 2.3 vCPU-hours.", "Its runs, timed or not, include those on the perfect crystal, but not any shared ones behind its element's energy."]}}